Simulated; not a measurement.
{"formula": "Hf4GeSi", "space_group": "I422", "property": "orbital make-up of the electronic states", "method": {"name": "r²SCAN, with Löwdin's projections of the states", "program": "our DFT code", "known_error": "In our tests on 61 crystals, our DFT code and VASP agreed within 0.05 eV on a centre and 1 point on a share nine times in ten, but another choice of orbitals often changes a share by 10 to 60% of itself, and typically moves a centre by 0.1 eV, or by 0.3 for an early metal's d and 0.7 for a metal's p."}, "notes": ["Our DFT code projects the states on free atoms' orbitals, made orthogonal by Löwdin's method, and our own script averages over energy, so counts and shares are approximate.", "A shell's centre is the mean energy of the middle 80% of its filled states, over all its element's atoms, and its marks are the means around their 10% and 90% points. Its count includes its share of the bonds, so a formally empty shell has one too.", "Energies are from the Fermi level, and states are counted down to −17 eV. A shell may have gaps between its marks, so its centre is a mean and needn't be a level. Weight in a distant band can pull a mark far out, and the centre too.", "Densities of states are of both spins, and are converged to about 5%, except beside narrow peaks and in dips. Those at the Fermi level are averaged over about 0.1 eV, so beside a steep edge they take in its tail.", "The rest of the states lies in shells that aren't named, such as most elements' outer s, or in no orbital, as between the atoms. Most metals' empty p shells aren't projected on, so their neighbours' counts and shares take in part of that weight.", "These states are calculated without spin–orbit coupling, which would split Hf 5d."], "values": {"filled_shells": {"Hf 5d": {"electrons_per_atom": 3.1, "centre_eV": -1.7, "lower_mark_eV": -5.3, "upper_mark_eV": -0.5}, "Ge 4s": {"electrons_per_atom": 1.2, "centre_eV": -9.29, "lower_mark_eV": -11.0, "upper_mark_eV": -4.3}, "Ge 4p": {"electrons_per_atom": 3.0, "centre_eV": -3.42, "lower_mark_eV": -6.9, "upper_mark_eV": -1.2}, "Si 3p": {"electrons_per_atom": 3.0, "centre_eV": -3.26, "lower_mark_eV": -6.9, "upper_mark_eV": -1.2}}, "states_at_the_fermi_level_per_eV_per_atom": 0.38, "mean_states_per_eV_per_atom_in_ranges_from_the_fermi_level": {"−1.5 to 0 eV": 0.96, "−0.3 to 0 eV": 0.38, "0 to 0.3 eV": 0.29, "0 to 1.5 eV": 0.42}, "shares_at_the_fermi_level_percent": {"Hf 5d": 84, "Si 3p": 4, "Ge 4p": 3, "Ge 4s": 1, "the rest": 8}, "states_at_the_fermi_level_per_eV_per_atom_of_its_element": {"Hf 5d": 0.47, "Ge 4s": 0.013, "Ge 4p": 0.079, "Si 3p": 0.093}}, "structure": {"cell": {"a": 6.584, "c": 5.221}, "sites": [["Hf", "8j", 0.3442, 0.8442, 0.25], ["Ge", "2a", 0, 0, 0], ["Si", "2b", 0, 0, 0.5]], "relaxed_in": "r²SCAN", "starting_structure": "a calculated one from the Open Quantum Materials Database"}, "ground_state": {"method": "r²SCAN", "program": "our DFT code", "energy_above_hull_meV_per_atom": 3, "magnetic_order": "none"}, "notes_on_the_results": {"notes": ["Within 1.5 eV of the Fermi level the density of states, per eV and atom and averaged over about 0.1 eV, is highest (1.51) at −0.95 eV. It stays above half of that from −1.58 to −0.48 eV, which reaches beyond those 1.5 eV. Within 1.5 eV of the Fermi level it is lowest (0.24) at +0.25 eV."]}, "run_times": {"this_property": ["Our DFT code, r²SCAN single point with density of states (6 atoms, 9×9×9 k-mesh, 16×16×16 k-mesh for the density of states): 29 s on 16 vCPUs (AMD EPYC)."]}}